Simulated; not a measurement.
{"formula": "SrAu3Si", "space_group": "P4/nmm", "property": "orbital make-up of the electronic states", "method": {"name": "r²SCAN, with Löwdin's projections of the states", "program": "our DFT code", "known_error": "In our tests on 61 crystals, our DFT code and VASP agreed within 0.05 eV on a centre and 1 point on a share nine times in ten, but another choice of orbitals often changes a share by 10 to 60% of itself, and typically moves a centre by 0.1 eV, or by 0.3 for an early metal's d and 0.7 for a metal's p."}, "notes": ["Our DFT code projects the states on free atoms' orbitals, made orthogonal by Löwdin's method, and our own script averages over energy, so counts and shares are approximate.", "A shell's centre is the mean energy of the middle 80% of its filled states, over all its element's atoms, and its marks are the means around their 10% and 90% points. Its count includes its share of the bonds, so a formally empty shell has one too.", "Energies are from the Fermi level, and states are counted down to −12 eV, or −17 for Si 3p. A shell may have gaps between its marks, so its centre is a mean and needn't be a level. Weight in a distant band can pull a mark far out, and the centre too.", "Densities of states are of both spins, and are converged to about 5%, except beside narrow peaks and in dips. Those at the Fermi level are averaged over about 0.1 eV, so beside a steep edge they take in its tail.", "The empty d shell of Sr is projected on for the shares, and not for the counts.", "The d shell of Sr is wide enough to take in part of the neighbours' states, so its weight at the Fermi level can be too high.", "These states are calculated without spin–orbit coupling, which would split Au 5d."], "caution": "Some of these results are doubtful; see the notes after them.", "values": {"filled_shells": {"Au 5d": {"electrons_per_atom": 9.7, "centre_eV": -4.99, "lower_mark_eV": -6.5, "upper_mark_eV": -3.4}, "Si 3p": {"electrons_per_atom": 3.4, "centre_eV": -3.9, "lower_mark_eV": -7.1, "upper_mark_eV": -1.0}}, "states_at_the_fermi_level_per_eV_per_atom": 0.42, "mean_states_per_eV_per_atom_in_ranges_from_the_fermi_level": {"−1.5 to 0 eV": 0.29, "−0.3 to 0 eV": 0.37, "0 to 0.3 eV": 0.46, "0 to 1.5 eV": 0.36}, "shares_at_the_fermi_level_percent": {"Sr 4d": 29, "Si 3p": 15, "Au 5d": 10, "the rest": 47}, "states_at_the_fermi_level_per_eV_per_atom_of_its_element": {"Sr 4d": 0.6, "Au 5d": 0.067, "Si 3p": 0.32}}, "structure": {"origin_choice": 2, "cell": {"a": 6.35, "c": 5.315}, "sites": [["Sr", "2a", 0.75, 0.25, 0], ["Au", "2c", 0.25, 0.25, 0.1577], ["Au", "4e", 0, 0, 0.5], ["Si", "2c", 0.25, 0.25, 0.7097]], "relaxed_in": "r²SCAN", "starting_structure": "a calculated one, made by putting other elements into a structure from the Materials Project or the Crystallography Open Database and relaxing it with the learned potential PET-OMat"}, "ground_state": {"method": "r²SCAN", "program": "our DFT code", "energy_above_hull_meV_per_atom": 0, "magnetic_order": "none"}, "notes_on_the_results": {"notes": ["Within 1.5 eV of the Fermi level the density of states, per eV and atom and averaged over about 0.1 eV, is highest (0.47) at the lower end of that range. Within 1.5 eV of the Fermi level it is lowest (0.12) at −0.60 eV.", "The rest of the states lies in shells that aren't named, such as most elements' outer s, or in no orbital, as between the atoms. At the Fermi level it is so large that the named shells are a poor description. Most metals' empty p shells aren't projected on, so their neighbours' counts and shares take in part of that weight."]}, "run_times": {"this_property": ["Our DFT code, r²SCAN single point with density of states, 2 runs (10 atoms, 252 k-points, 1,573-point k-mesh for the density of states): 18 s each on 16 vCPUs (AMD EPYC).", "Of these, the runs added for the analysis of the shells (methods run: r²SCAN) used 4.8 vCPU-minutes.", "Of these, the runs added for the analysis of the Fermi level (methods run: r²SCAN) used 4.8 vCPU-minutes.", "A calculation may also rest on runs that weren't added for it."]}}